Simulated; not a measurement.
{"formula": "HfTi2Pt4Sb4", "space_group": "I-42m", "property": "surface energy and band edges", "of": {"face": "(0 0 1)", "termination": "half a plane of HfSb2, with 2 Pt at 1.64 Å beneath it as cut"}, "method": {"name": "r²SCAN on a slab, with HSE06 for the band edges that are marked so", "program": "dft", "known_error": "In our tests on ten faces, ionisation energies were on average 0.4 eV off in HSE06 and 0.8 in r²SCAN, and up to 1.1 and 1.7 too low (MgO), and seven faces' affinities 0.3 and 0.4 eV off on average, and up to 0.9 and 1.2; the surface energy is untested."}, "notes": ["The band edges given are the crystal's own.", "The surface stress is rough: in our test on one face of a metal, it went from 0.8 to 1.9 N/m with the mesh and the thickness.", "The cut leaves half of one plane on each side, and a face that ends in a whole plane can have very different values.", "The cut breaks 10.2 Pt–Sb (2.76 Å), 5.1 Hf–Pt (2.66 Å), 5.1 Hf–Sb (3.13 to 3.27 Å) and 5.1 Ti–Sb (3.07 Å) bonds per nm², for the two new faces together.", "The slab is bare and stoichiometric. A learned potential (PET-OMat) chose its cut and starting positions, from which r²SCAN relaxed it, with its middle held. A reconstruction may have been missed.", "The remaining notes are on the crystal's structure and ground state.", "With spin–orbit coupling a gap in r²SCAN is usually too narrow, so it needn't be nearer the real one than the gap without."], "caution": "Some of these results are doubtful; see the notes after them.", "values": {"surface_energy_J_per_m2": 1.7, "ionisation_energy_eV": 4.62, "electron_affinity_eV": 3.6, "ionisation_energy_hse06_eV": 4.75, "electron_affinity_hse06_eV": 3.21, "work_function_eV": 4.21, "gap_at_face_eV": 0.0, "tensile_surface_stress_averaged_over_directions_N_per_m": 0.7, "outer_atoms_move_out_from_slab_middle_A": {"Sb": -0.04, "Hf": -0.07}}, "structure": {"cell": {"a": 6.268, "c": 12.271}, "sites": [["Hf", "2a", 0, 0, 0], ["Ti", "4d", 0, 0.5, 0.25], ["Pt", "8i", 0.2362, 0.2362, 0.1336], ["Sb", "4c", 0, 0.5, 0], ["Sb", "4e", 0, 0, 0.2663]], "relaxed_in": "r²SCAN", "starting_structure": "a calculated one from the Open Quantum Materials Database", "slab": {"atoms": 66, "thickness_A": 18.4, "surface_cell": {"a": 6.27, "b": 12.54, "gamma": 90.0}}}, "ground_state": {"method": "r²SCAN", "program": "dft", "energy_above_hull_meV_per_atom": 8, "magnetic_order": "none"}, "notes_on_the_results": {"notes": ["The face has states of its own at the Fermi level. Moments or a larger reconstruction could open a gap and lower the energy.", "HSE06 was run on a mesh that is coarse for a slab with no gap, so its band edges are less sure.", "The values leave out spin–orbit coupling, which takes the crystal's gap from 1.03 to 0.90 eV, and can move both band edges.", "Another cut of this face gives 1.52 J/m², as the mean of its two sides.", "Another cut of this face, which the learned potential puts about as low or lower, wasn't calculated to the end or failed a check.", "The remaining notes are on the crystal's structure and ground state.", "Without spin–orbit coupling, a narrow gap in r²SCAN of a compound of Sb, Te, Hg or Tl can be too wide as well as too narrow."]}, "run_times": {"this_property": ["The learned potential PET-OMat, first guess at the structure, which DFT may not use (11 atoms): 13 s on 4 vCPUs (AMD EPYC).", "The learned potential PET-OMat, screening and relaxations of candidate slabs, 4 runs (at most 128 atoms): from 38 s (1 face) to 3.4 min (12 faces) on 16 vCPUs, summing to 7.1 min.", "r²SCAN single point, 29 runs: from 16 s (44 atoms, 8 k-points, cell with vacuum) to 6.7 min (66 atoms, 45 k-points, cell with vacuum) on 16 vCPUs, summing to 48 min.", "r²SCAN single point, 8 runs: from 20 s (11 atoms, 4×4×4 k-mesh) to 6.8 min (33 atoms, 16 k-points, cell with vacuum) on 4 vCPUs (Intel Xeon), summing to 15 min.", "r²SCAN relaxation in a fixed cell, 16 runs (cell with vacuum): from 21 s (33 atoms, 9 k-points, 6 steps) to 5.2 min (66 atoms, 18 k-points, 5 steps) on 16 vCPUs, summing to 27 min.", "HSE06 single point with band energies (11 atoms, 75 k-points, bands at 3 k-points): 61 s on 16 vCPUs (Intel Xeon).", "r²SCAN single point with band energies, 2 runs (11 atoms, bands at 1 k-point): 16 s (32 k-points) and 23 s (75 k-points) on 4 vCPUs (Intel Xeon).", "r²SCAN single point with band energies, 3 runs (66 atoms, cell with vacuum): from 5.0 min (12 k-points, bands at 17 k-points) to 9.7 min (45 k-points, bands at 17 k-points) on 16 vCPUs (Intel Xeon), summing to 22 min.", "HSE06 single point, 6 runs (cell with vacuum): from 63 s (22 atoms, 12 k-points) to 8.2 min (44 atoms, 6 k-points) on 16 vCPUs, summing to 21 min.", "Together these used 34 vCPU-hours.", "These runs were for 7 cuts of its faces together."]}}